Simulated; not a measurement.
{"formula": "TiNbO4", "space_group": "Cm", "property": "electric field gradients and quadrupole couplings", "method": {"name": "r²SCAN+U (U = 1.4 eV on Ti)", "program": "dft", "known_error": "In our tests on 74 crystals, none a known magnet or with a U, 83 quadrupole couplings lay typically 10% from the measured ones, but small ones can be far off, and in four salts with nearly degenerate d orbitals Fe's Mössbauer splittings were mostly 1.6 to 3 times too large."}, "notes": ["The gradients are for atoms at rest. Vzz is the tensor's principal value of largest size. A coupling is the size of eQVzz/h, for the isotope's tabulated quadrupole moment Q (Stone, IAEA, INDC(NDS)-0833, 2021). A site's number counts its element's sites in the structure's order.", "The gradients are those of the magnetic state, whose order, uneven filling of the orbitals or slight distortion can give a site a gradient or an asymmetry that the structure's symmetry forbids. Where it makes a site's atoms differ, the largest is given. An NQR line leaves out the hyperfine field of that order, which would split it.", "The remaining notes are on the crystal's structure and ground state.", "r²SCAN+U can choose the wrong magnetic order, or give one to a crystal that really has none.", "A U can give moments to a compound with one d electron that really has none, as it does the metal SrVO₃, and VO₂, whose ions really pair."], "caution": "The crystal's structure or ground state is in some doubt; see the notes after the results.", "values": {"sites": {"Ti1": {"Vzz_1e21_V_per_m2": 2.36, "asymmetry": 0.15, "isotope": "49Ti", "quadrupole_coupling_size_MHz": 14.1, "highest_NQR_line_MHz": 3.01}, "Ti2": {"Vzz_1e21_V_per_m2": -4.69, "asymmetry": 0.11, "isotope": "49Ti", "quadrupole_coupling_size_MHz": 28.0, "highest_NQR_line_MHz": 5.99}, "Ti3": {"Vzz_1e21_V_per_m2": 4.87, "asymmetry": 0.17, "isotope": "49Ti", "quadrupole_coupling_size_MHz": 29.1, "highest_NQR_line_MHz": 6.21}, "Nb1": {"Vzz_1e21_V_per_m2": 4.63, "asymmetry": 0.1, "Vzz_axis": "at 16° to its shortest bond (to O)", "isotope": "93Nb", "quadrupole_coupling_size_MHz": 35.8, "highest_NQR_line_MHz": 5.97}, "Nb2": {"Vzz_1e21_V_per_m2": 4.41, "asymmetry": 0.55, "Vzz_axis": "towards a neighbouring O", "isotope": "93Nb", "quadrupole_coupling_size_MHz": 34.1, "highest_NQR_line_MHz": 5.54}, "Nb3": {"Vzz_1e21_V_per_m2": -3.89, "asymmetry": 0.75, "Vzz_axis": "at 29° to its shortest bond (to O)", "isotope": "93Nb", "quadrupole_coupling_size_MHz": 30.1, "highest_NQR_line_MHz": 4.78}, "O1": {"Vzz_1e21_V_per_m2": -3.01, "asymmetry": 0.75, "isotope": "17O", "quadrupole_coupling_size_MHz": 1.86, "highest_NQR_line_MHz": 0.514}, "O2": {"Vzz_1e21_V_per_m2": -2.53, "asymmetry": 0.6, "isotope": "17O", "quadrupole_coupling_size_MHz": 1.56, "highest_NQR_line_MHz": 0.442}, "O3": {"Vzz_1e21_V_per_m2": -2.28, "asymmetry": 0.28, "isotope": "17O", "quadrupole_coupling_size_MHz": 1.41, "highest_NQR_line_MHz": 0.417}, "O4": {"Vzz_1e21_V_per_m2": 2.58, "asymmetry": 0.56, "isotope": "17O", "quadrupole_coupling_size_MHz": 1.6, "highest_NQR_line_MHz": 0.454}, "O5": {"Vzz_1e21_V_per_m2": -1.91, "asymmetry": 0.31, "isotope": "17O", "quadrupole_coupling_size_MHz": 1.18, "highest_NQR_line_MHz": 0.348}, "O6": {"Vzz_1e21_V_per_m2": 3.39, "asymmetry": 0.31, "isotope": "17O", "quadrupole_coupling_size_MHz": 2.1, "highest_NQR_line_MHz": 0.619}, "O7": {"Vzz_1e21_V_per_m2": -1.66, "asymmetry": 0.79, "isotope": "17O", "quadrupole_coupling_size_MHz": 1.03, "highest_NQR_line_MHz": 0.28}, "O8": {"Vzz_1e21_V_per_m2": -2.4, "asymmetry": 0.75, "isotope": "17O", "quadrupole_coupling_size_MHz": 1.48, "highest_NQR_line_MHz": 0.409}, "O9": {"Vzz_1e21_V_per_m2": -2.52, "asymmetry": 0.59, "isotope": "17O", "quadrupole_coupling_size_MHz": 1.56, "highest_NQR_line_MHz": 0.441}}}, "structure": {"cell": {"a": 9.013, "b": 6.693, "c": 7.34, "beta": 114.04}, "sites": [["Ti", "2a", 0, 0, 0], ["Ti", "2a", 0.0253, 0, 0.5323], ["Ti", "2a", 0.3361, 0, 0.8514], ["Nb", "2a", 0.3507, 0, 0.3555], ["Nb", "2a", 0.6659, 0, 0.6626], ["Nb", "2a", 0.68, 0, 0.1699], ["O", "2a", 0.1009, 0, 0.8149], ["O", "2a", 0.2364, 0, 0.544], ["O", "2a", 0.4452, 0, 0.1577], ["O", "2a", 0.5768, 0, 0.8822], ["O", "2a", 0.7672, 0, 0.4767], ["O", "2a", 0.9038, 0, 0.2194], ["O", "4b", -0.0061, 0.2832, 0.5157], ["O", "4b", 0.1651, 0.1996, 0.1744], ["O", "4b", 0.3421, 0.3012, 0.8527]], "relaxed_in": "r²SCAN+U (U = 1.4 eV on Ti)", "starting_structure": "a calculated one from the Alexandria database"}, "ground_state": {"method": "r²SCAN+U", "program": "dft", "energy_above_hull_meV_per_atom": 24, "magnetic_order": "antiferromagnetic"}, "notes_on_the_results": {"notes": ["By Löwdin's projections, Nb1's d orbitals hold 3.19 electrons, and dxy + dx²−y² − (dxz + dyz)/2 − dz² is +0.48, with z along the axis of Vzz; Nb2's d orbitals hold 3.25 electrons, and dxy + dx²−y² − (dxz + dyz)/2 − dz² is +0.59, with z along the axis of Vzz; Nb3's d orbitals hold 2.99 electrons, and dxy + dx²−y² − (dxz + dyz)/2 − dz² is −0.01, with z along the axis of Vzz. These counts move charge from anions to cations, so they compare only between sites with like neighbours, and to about 0.03 electron. A positive imbalance makes Vzz more positive, but uneven p orbitals, which aren't counted, often outweigh it.", "The remaining notes are on the crystal's structure and ground state.", "The crystal lies 24 meV per atom above another structure of this formula, one from Alexandria in space group C2/m.", "The electrons with a U may settle in several states, and this is the lowest that a search found in this cell."]}, "run_times": {"this_property": ["r²SCAN+U single point with electric field gradients (36 atoms, 96 k-points, spin-polarised): 3.8 min on 16 vCPUs (AMD EPYC).", "r²SCAN+U single point (36 atoms, 96 k-points, spin-polarised): 3.2 min on 16 vCPUs (AMD EPYC).", "Together these used 1.9 vCPU-hours."]}}